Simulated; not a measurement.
{"formula": "InS", "space_group": "R3m", "property": "relaxed structure and formation energy", "method": {"name": "r²SCAN+rVV10", "program": "our DFT code", "known_error": "On layered crystals in our tests, it missed measured formation enthalpies by 0.08 eV per atom and volumes by 1.9% on average. Its competing phases and elements may have used one too. Put on one zero, their energies agreed within 0.13 meV per atom in nine of ten, but about one magnetic run in fifty ended in another state."}, "notes": ["A learned potential took the relaxation's first steps, and DFT finished it. No distortion of lower symmetry was looked for, except any that an order of spins or orbitals brings, so the crystal may be unstable against one.", "The hull is built from a list of measured and predicted phases of these elements, in the same method. Most of those were relaxed by a learned potential and then loosely by DFT, which in a few left the potential's cell as it was.", "A label such as In1 counts that element's sites, in the structure's order.", "The formation energy is relative to fcc In and orthorhombic S₈.", "The gap in r²SCAN+rVV10 is typically 20 to 30% too narrow, by our tests."], "structure": {"cell": {"a": 3.869, "c": 24.354}, "sites": [["In", "3a", 0, 0, 0], ["In", "3a", 0, 0, 0.1146], ["S", "3a", 0, 0, 0.2853], ["S", "3a", 0, 0, 0.4959]], "relaxed_in": "r²SCAN+rVV10", "before_relaxation": {"source": "a calculated one from the Open Quantum Materials Database", "space_group": "R3m", "cell": {"a": 3.918, "c": 25.989}, "sites": [["In", "3a", 0, 0, 0], ["In", "3a", 0, 0, 0.1087], ["S", "3a", 0, 0, 0.288], ["S", "3a", 0, 0, 0.4873]]}}, "values": {"formation_energy_eV_per_atom": -0.693, "energy_above_hull_meV_per_atom": 14, "cohesive_energy_eV_per_atom": 3.55, "band_gap_eV": 1.21, "gap_is_direct": true, "least_direct_gap_eV": 1.21, "density_g_per_cm3": 4.63, "volume_Å3_per_atom": 26.32, "magnetic_order": "none", "dimensions_of_bonding": 2, "is_polar": true, "nearest_neighbours_Å": {"In–S": 2.52}, "neighbours": {"In1": "3 S at 2.52 Å and 1 In at 2.79 Å [InS₃, with angles of 100°]", "In2": "3 S at 2.52 Å and 1 In at 2.79 Å [InS₃, with angles of 100°]", "S1": "3 In at 2.52 Å", "S2": "3 In at 2.52 Å"}, "lowest_mixture_of_other_formulas": [{"formula": "In6S7", "space_group": "P2_1/m", "share_of_atoms": 0.65, "formation_energy_eV_per_atom": -0.719, "structure_is_from": "the Materials Project"}, {"formula": "In4S3", "space_group": "Pnnm", "share_of_atoms": 0.35, "formation_energy_eV_per_atom": -0.584, "structure_is_by_analogy": true}], "energy_above_that_mixture_meV_per_atom": -21}, "measured": ["Measured on InS (orthorhombic, Pnnm): band gap 2.11 eV (single crystal, 10 K, optical absorption).", "Measured on InS (orthorhombic, Pnnm): band gap 1.9 eV.", "Measured on InS (Pnnm): density 5.18 g/cm³.", "Measured on InS (Pnnm): formation enthalpy -138.1 kJ/mol (298.15 K).", "Measured on InS (orthorhombic, Pnnm): smallest direct gap 2.58 eV (single crystal, 10 K, optical absorption).", "Measured on InS (β, orthorhombic): smallest direct gap 2.58 eV.", "Measured on InS (Pnnm): volume 23.29 Å³/atom (diffraction)."], "repeats": [{"of": "relaxation and ground state", "report": ["VASP relaxed InS again in r²SCAN+rVV10, from our DFT code's structure but with its own starting spins, with VASP's own PAW files and energies of the elements. Our DFT code's values are in brackets.", "It has space group R3m, with a = 3.870 Å (3.869 Å), c = 24.355 Å (24.354 Å), and no atom shifted by more than 0.001 Å within the cell.", "Formation energy: −0.695 eV per atom (−0.693).", "Volume: 26.32 Å³ per atom (26.32).", "Gap: 1.20 eV (1.21)."], "run_times": {"this_calculation": ["The learned potential PET-OMat, finite-difference Hessian to precondition DFT's relaxation, 2 runs (4 atoms): 13 s each on 4 vCPUs (AMD EPYC)."]}}], "notes_on_the_results": {"notes": ["The strongest bonds, judged by their lengths, form layers, and the shortest contact between those is S–S at 3.73 Å.", "The crystal lies 14 meV per atom above another structure of this formula, a measured one (COD 1540925) in space group Pnnm. That structure has a formation energy of −0.706 eV per atom and 23.7 Å³ per atom, and is listed with 8 atoms in its primitive cell. On its own mesh of k-points, that structure's gap is 1.6 eV in r²SCAN+rVV10.", "The relaxed crystal is itself among the listed phases, one built by analogy with a form of InSe.", "No moments survive from a start with parallel spins.", "The band gap is direct, at the zone-boundary point k = (0, 0, 1.5). Here k is in the reciprocal axes of the conventional cell."]}, "run_times": {"relaxation_and_ground_state": ["The learned potential PET-MAD, first guess at the structure, which DFT may not use (4 atoms): 13 s on 4 vCPUs (AMD EPYC).", "Our DFT code, r²SCAN+rVV10 single point (4 atoms, 100 k-points, spin-polarised): 7 s on 4 vCPUs (AMD EPYC).", "Our DFT code, r²SCAN+rVV10 relaxation, 2 runs (4 atoms): 9 s (100 k-points, 7 steps) and 9 s (432 k-points, 2 steps) on 4 vCPUs (AMD EPYC).", "Our DFT code, r²SCAN+rVV10 single point with band energies, 2 runs (4 atoms, 100 k-points): 7 s (bands at 3 k-points) and 12 s (bands at 82 k-points) on 4 vCPUs (AMD EPYC).", "Together these used 3.8 vCPU-minutes."]}}